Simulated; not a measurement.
{"formula": "SrLa3Cu4O10", "space_group": "Pm", "property": "electric field gradients and quadrupole couplings", "method": {"name": "r²SCAN", "program": "dft", "known_error": "In our tests on 74 crystals, none a known magnet or with a U, 83 quadrupole couplings lay typically 10% from the measured ones, but small ones can be far off, and in four salts with nearly degenerate d orbitals Fe's Mössbauer splittings were mostly 1.6 to 3 times too large."}, "notes": ["The gradients are for atoms at rest. Vzz is the tensor's principal value of largest size. A coupling is the size of eQVzz/h, for the isotope's tabulated quadrupole moment Q (Stone, IAEA, INDC(NDS)-0833, 2021). A site's number counts its element's sites in the structure's order.", "The gradients are those of the magnetic state, whose order, uneven filling of the orbitals or slight distortion can give a site a gradient or an asymmetry that the structure's symmetry forbids. Where it makes a site's atoms differ, the largest is given. An NQR line leaves out the hyperfine field of that order, which would split it.", "The remaining notes are on the crystal's structure and ground state.", "Without a U, r²SCAN can turn an insulating oxide or halide with moments into a metal.", "r²SCAN can give a metal moments that are too large, or that the real one lacks, and can choose the wrong order."], "structure": {"cell": {"a": 5.459, "b": 3.858, "c": 10.554, "beta": 90.13}, "sites": [["Sr", "1a", 0.0058, 0, 0.0006], ["La", "1a", 0.111, 0, 0.4984], ["La", "1a", 0.4985, 0, 0.7818], ["La", "1a", 0.6085, 0, 0.2734], ["Cu", "1b", 0.0188, 0.5, 0.7465], ["Cu", "1b", 0.0894, 0.5, 0.2459], ["Cu", "1b", 0.5201, 0.5, 0.028], ["Cu", "1b", 0.5927, 0.5, 0.5324], ["O", "1a", 0.0169, 0, 0.7376], ["O", "1a", 0.0873, 0, 0.2491], ["O", "1a", 0.5141, 0, 0.0343], ["O", "1a", 0.5866, 0, 0.535], ["O", "1b", 0.2649, 0.5, 0.9116], ["O", "1b", 0.2996, 0.5, 0.6372], ["O", "1b", 0.3665, 0.5, 0.3537], ["O", "1b", 0.7466, 0.5, 0.8499], ["O", "1b", 0.787, 0.5, 0.1458], ["O", "1b", 0.8684, 0.5, 0.4267]], "relaxed_in": "r²SCAN", "starting_structure": "a calculated one from the Materials Project"}, "values": {"sites": {"Sr": {"Vzz_1e21_V_per_m2": 3.41, "asymmetry": 0.67, "isotope": "87Sr", "quadrupole_coupling_size_MHz": 25.1, "highest_NQR_line_MHz": 4.03}, "La1": {"Vzz_1e21_V_per_m2": 11.7, "asymmetry": 0.12, "isotope": "139La", "quadrupole_coupling_size_MHz": 58.2, "highest_NQR_line_MHz": 12.5}, "La2": {"Vzz_1e21_V_per_m2": 9.26, "asymmetry": 0.72, "isotope": "139La", "quadrupole_coupling_size_MHz": 46.1, "highest_NQR_line_MHz": 9.34}, "La3": {"Vzz_1e21_V_per_m2": 14.6, "asymmetry": 0.14, "isotope": "139La", "quadrupole_coupling_size_MHz": 72.9, "highest_NQR_line_MHz": 15.6}, "Cu1": {"Vzz_1e21_V_per_m2": -6.89, "asymmetry": 0.1, "Vzz_axis": "at 90° to its shortest bond (to O)", "isotope": "63Cu", "quadrupole_coupling_size_MHz": 36.7, "highest_NQR_line_MHz": 18.4}, "Cu2": {"Vzz_1e21_V_per_m2": -5.78, "asymmetry": 0.02, "Vzz_axis": "at 89° to its shortest bond (to O)", "isotope": "63Cu", "quadrupole_coupling_size_MHz": 30.7, "highest_NQR_line_MHz": 15.4}, "Cu3": {"Vzz_1e21_V_per_m2": -7.04, "asymmetry": 0.05, "Vzz_axis": "at 89° to its shortest bond (to O)", "isotope": "63Cu", "quadrupole_coupling_size_MHz": 37.4, "highest_NQR_line_MHz": 18.7}, "Cu4": {"Vzz_1e21_V_per_m2": -6.12, "asymmetry": 0.02, "Vzz_axis": "at 89° to its shortest bond (to O)", "isotope": "63Cu", "quadrupole_coupling_size_MHz": 32.5, "highest_NQR_line_MHz": 16.3}, "O1": {"Vzz_1e21_V_per_m2": 12.9, "asymmetry": 0.22, "isotope": "17O", "quadrupole_coupling_size_MHz": 8.01, "highest_NQR_line_MHz": 2.38}, "O2": {"Vzz_1e21_V_per_m2": 10.6, "asymmetry": 0.31, "isotope": "17O", "quadrupole_coupling_size_MHz": 6.55, "highest_NQR_line_MHz": 1.93}, "O3": {"Vzz_1e21_V_per_m2": 13.6, "asymmetry": 0.28, "isotope": "17O", "quadrupole_coupling_size_MHz": 8.43, "highest_NQR_line_MHz": 2.49}, "O4": {"Vzz_1e21_V_per_m2": 10.3, "asymmetry": 0.24, "isotope": "17O", "quadrupole_coupling_size_MHz": 6.38, "highest_NQR_line_MHz": 1.89}, "O5": {"Vzz_1e21_V_per_m2": 11.2, "asymmetry": 0.09, "isotope": "17O", "quadrupole_coupling_size_MHz": 6.93, "highest_NQR_line_MHz": 2.08}, "O6": {"Vzz_1e21_V_per_m2": 10.2, "asymmetry": 0.25, "isotope": "17O", "quadrupole_coupling_size_MHz": 6.31, "highest_NQR_line_MHz": 1.87}, "O7": {"Vzz_1e21_V_per_m2": 7.47, "asymmetry": 0.22, "isotope": "17O", "quadrupole_coupling_size_MHz": 4.63, "highest_NQR_line_MHz": 1.38}, "O8": {"Vzz_1e21_V_per_m2": 9.94, "asymmetry": 0.19, "isotope": "17O", "quadrupole_coupling_size_MHz": 6.15, "highest_NQR_line_MHz": 1.83}, "O9": {"Vzz_1e21_V_per_m2": 10.9, "asymmetry": 0.28, "isotope": "17O", "quadrupole_coupling_size_MHz": 6.75, "highest_NQR_line_MHz": 1.99}, "O10": {"Vzz_1e21_V_per_m2": 7.35, "asymmetry": 0.24, "isotope": "17O", "quadrupole_coupling_size_MHz": 4.55, "highest_NQR_line_MHz": 1.35}}}, "ground_state": {"method": "r²SCAN", "program": "dft", "energy_above_hull_meV_per_atom": 6, "magnetic_order": "antiferromagnetic"}, "notes_on_the_results": {"notes": ["By Löwdin's projections, Cu1's d orbitals hold 9.29 electrons, and dxy + dx²−y² − (dxz + dyz)/2 − dz² is −0.45, with z along the axis of Vzz; Cu3's d orbitals hold 9.30 electrons, and dxy + dx²−y² − (dxz + dyz)/2 − dz² is −0.47, with z along the axis of Vzz; Cu4's d orbitals hold 9.31 electrons, and dxy + dx²−y² − (dxz + dyz)/2 − dz² is −0.46, with z along the axis of Vzz. These counts move charge from anions to cations, so they compare only between sites with like neighbours, and to about 0.03 electron. A positive imbalance makes Vzz more positive, but uneven p orbitals, which aren't counted, often outweigh it.", "At Sr, La1, La2, La3, O1, O2, O3, O4, O5, O6, O7, O8, O9 and O10, a coarser mesh of k-points may change the gradient by up to a quarter, or by 0.04 × 10²¹ V/m² where it is small."]}, "run_times": {"this_property": ["r²SCAN single point with electric field gradients, 2 runs (36 atoms, spin-polarised): 5.6 min (120 k-points) and 9.6 min (240 k-points) on 16 vCPUs (AMD EPYC).", "r²SCAN single point (36 atoms, 224 k-points, spin-polarised): 12 min on 16 vCPUs (AMD EPYC).", "Together these used 7.2 vCPU-hours."]}}